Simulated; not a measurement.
{"formula": "Ag2Zn4Al3", "space_group": "P3m1", "property": "orbital make-up of the electronic states", "method": {"name": "r²SCAN, with Löwdin's projections of the states", "program": "our DFT code", "known_error": "In our tests on 61 crystals, our DFT code and VASP agreed within 0.05 eV on a centre and 1 point on a share nine times in ten, but another choice of orbitals often changes a share by 10 to 60% of itself, and typically moves a centre by 0.1 eV, or by 0.3 for an early metal's d and 0.7 for a metal's p."}, "notes": ["Our DFT code projects the states on free atoms' orbitals, made orthogonal by Löwdin's method, and our own script averages over energy, so counts and shares are approximate.", "A shell's centre is the mean energy of the middle 80% of its filled states, over all its element's atoms, and its marks are the means around their 10% and 90% points. Its count includes its share of the bonds, so a formally empty shell has one too.", "In our tests against measurement (in arXiv:1505.05245 and arXiv:2007.11150), r²SCAN put the d states of Zn and Cd 1.6 to 3.2 eV too high.", "Energies are from the Fermi level, and states are counted down to −12 eV, or −17 for Zn 3d and Al 3p. A shell may have gaps between its marks, so its centre is a mean and needn't be a level. Weight in a distant band can pull a mark far out, and the centre too.", "Densities of states are of both spins, and are converged to about 5%, except beside narrow peaks and in dips. Those at the Fermi level are averaged over about 0.1 eV, so beside a steep edge they take in its tail."], "caution": "Some of these results are doubtful; see the notes after them.", "values": {"filled_shells": {"Ag 4d": {"electrons_per_atom": 9.8, "centre_eV": -5.59, "lower_mark_eV": -6.9, "upper_mark_eV": -4.2}, "Zn 3d": {"electrons_per_atom": 10.0, "centre_eV": -7.91, "lower_mark_eV": -8.4, "upper_mark_eV": -7.4}, "Al 3p": {"electrons_per_atom": 2.6, "centre_eV": -4.49, "lower_mark_eV": -8.8, "upper_mark_eV": -0.9}}, "states_at_the_fermi_level_per_eV_per_atom": 0.28, "mean_states_per_eV_per_atom_in_ranges_from_the_fermi_level": {"−1.5 to 0 eV": 0.28, "−0.3 to 0 eV": 0.29, "0 to 0.3 eV": 0.3, "0 to 1.5 eV": 0.32}, "shares_at_the_fermi_level_percent": {"Al 3p": 31, "Ag 4d": 3, "Zn 3d": 2, "the rest": 65}, "states_at_the_fermi_level_per_eV_per_atom_of_its_element": {"Ag 4d": 0.04, "Zn 3d": 0.01, "Al 3p": 0.26}}, "structure": {"cell": {"a": 2.836, "c": 20.452}, "sites": [["Ag", "1a", 0, 0, 0], ["Ag", "1a", 0, 0, 0.2198], ["Zn", "1a", 0, 0, 0.3482], ["Zn", "1a", 0, 0, 0.5674], ["Zn", "1b", "1/3", "2/3", 0.6726], ["Zn", "1b", "1/3", "2/3", 0.8903], ["Al", "1a", 0, 0, 0.7822], ["Al", "1b", "1/3", "2/3", 0.1105], ["Al", "1b", "1/3", "2/3", 0.4573]], "relaxed_in": "r²SCAN", "starting_structure": "a calculated one from the Alexandria database"}, "ground_state": {"method": "r²SCAN", "program": "our DFT code", "energy_above_hull_meV_per_atom": 94, "magnetic_order": "none"}, "notes_on_the_results": {"notes": ["Within 1.5 eV of the Fermi level the density of states, per eV and atom and averaged over about 0.1 eV, is highest (0.37) at +1.10 eV. Within 1.5 eV of the Fermi level it is lowest (0.23) at the lower end of that range.", "The rest of the states lies in shells that aren't named, such as most elements' outer s, or in no orbital, as between the atoms. At the Fermi level it is so large that the named shells are a poor description. Most metals' empty p shells aren't projected on, so their neighbours' counts and shares take in part of that weight."]}, "run_times": {"this_property": ["Our DFT code, r²SCAN single point with density of states (9 atoms, 588 k-points, 2,916-point k-mesh for the density of states): 45 s on 16 vCPUs (Intel Xeon)."]}}